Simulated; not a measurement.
{"material": "Pt₂Sn₃ with In on 6 of 12 Sn sites", "family": "alloyed compounds of solder joints and wire bonds", "design": {"compound": "Pt2Sn3", "pad_additive": "none", "pad_percent": 10, "solder_additive": "In", "solder_percent": 50}, "formula": "Pt4Sn3In3", "started_from": "a measured structure of the plain compound (Zeitschrift für Metallkunde 40, 405, 1949; Crystallography Open Database 1522860)", "space_group_of_that_start": "P6_3/mmc", "method": "r²SCAN, at 0 K, with the cell and atoms relaxed and without spin–orbit coupling", "check_against_measurements": {"summary": "For plain compounds the change of volume passed its check against diffraction, where differences between two missed by 1.6 percentage points (root mean square, 106 crystals), or 2.1 for those of Fe and Co (19). So did an additive's effect on it in alloys without Fe or Co, missing by 0.8 in 10 series. The heat was compared with calorimetry on 52 crystals, and on 11 additions, whose effects it missed by 3.7 kJ for each mole of atoms, against a bar of 2.5, and the energy above rivals is unchecked.", "properties": {"change of volume": {"bar": "missed, with an error in an additive's effect of 1.01 percentage points in alloys with Fe or Co, the only ones that missed, against a bar of 1 and 1.7 for predicting no change", "least_change_taken_as_resolved": "2.2 percentage points"}, "heat of reaction": {"bar": "missed, with an error in a change of 11 kJ for each mole of atoms, against a bar of 8 and 27 for predicting no change", "least_change_taken_as_resolved": "11.1 kJ/mol of atoms"}}}, "warnings": "The compound is in the lowest of the ordered structures that were tried, which isn't always the one that is known, and it may form only when hot or under pressure. Most measured compounds of Cu, Ni, Fe and Co give out more heat than is calculated, so a positive heat needn't mean that one doesn't form. The rivals are the elements and a list of binary compounds, calculated in the same way, with no solid solutions or ternary compounds. Phonons aren't tested.", "volume_change_on_forming_from_the_solid_elements_percent": -3.66, "heat_of_formation_kJ_per_mole_of_atoms": -57.02, "energy_above_its_rivals_kJ_per_mole_of_atoms": 2.93, "rivals_lowest_mixture_by_shares_of_the_atoms": {"Pt2Sn3": 0.25, "PtIn2": 0.45, "PtSn": 0.3}, "largest_move_of_an_atom_on_relaxing_angstrom": 0.05, "largest_strain_of_the_cells_shape_percent": 1.3, "passes_the_test_of_stability": true, "test_of_stability": "On relaxing, no atom moves by over 0.6 Å and the cell's shape strains by at most 12%. The crystal also lies at most 5 kJ for each mole of atoms above its rivals, or, if the compound without additives already lies above its own rivals, at most 5 kJ more than that.", "volume_cubic_angstrom_per_atom": 21.453, "density_g_per_cm3": 11.463, "structure_before_relaxing": {"cell_angstrom": [[-2.1817, 13.0481, 3.7789], [2.1817, -13.0481, 3.7789], [2.1817, 13.0481, -3.7789]], "symbols": ["Pt", "Pt", "Pt", "Pt", "In", "In", "In", "Sn", "Sn", "In", "Pt", "Pt", "Pt", "Pt", "In", "In", "Sn", "Sn", "Sn", "Sn"], "fractional_positions": [[0.02983, 0.33333, 0.6965], [0.22017, 0.66667, 0.5535], [0.11317, 0.66667, 0.4465], [0.13683, 0.33333, 0.8035], [0.75, 0.0, 0.75], [0.0, 0.0, 0.0], [0.24333, 0.33333, 0.91], [0.00667, 0.66667, 0.34], [0.82667, 0.66667, 0.16], [0.42333, 0.33333, 0.09], [0.52983, 0.33333, 0.1965], [0.72017, 0.66667, 0.0535], [0.61317, 0.66667, 0.9465], [0.63683, 0.33333, 0.3035], [0.25, -0.0, 0.25], [0.5, -0.0, 0.5], [0.74333, 0.33333, 0.41], [0.50667, 0.66667, 0.84], [0.32667, 0.66667, 0.66], [0.92333, 0.33333, 0.59]]}, "structure_after_relaxing": {"cell_angstrom": [[-2.1678, 13.2083, 3.7462], [2.1678, -13.2083, 3.7462], [2.1678, 13.2083, -3.7462]], "symbols": ["Pt", "Pt", "Pt", "Pt", "In", "In", "In", "Sn", "Sn", "In", "Pt", "Pt", "Pt", "Pt", "In", "In", "Sn", "Sn", "Sn", "Sn"], "fractional_positions": [[0.02932, 0.33398, 0.69534], [0.21583, 0.66275, 0.55308], [0.10967, 0.66275, 0.44692], [0.1344, 0.33271, 0.80169], [0.75039, -0.00052, 0.75091], [0.00438, 0.00438, 0.0], [0.24458, 0.33396, 0.91062], [0.01153, 0.67072, 0.34081], [0.82307, 0.66328, 0.15978], [0.42333, 0.33396, 0.08938], [0.53102, 0.33271, 0.19831], [0.72327, 0.67049, 0.05278], [0.61771, 0.67049, 0.94722], [0.63865, 0.33398, 0.30466], [0.24857, -0.00052, 0.24909], [0.49685, -0.00315, 0.5], [0.74232, 0.33201, 0.41031], [0.5035, 0.66328, 0.84022], [0.3299, 0.67072, 0.65919], [0.9217, 0.33201, 0.58969]]}, "additives_sites": "One ordered arrangement, the lowest that the learned potential PET-MAD found on relaxing candidates. It also gave the starting volume.", "unused_percentage": "Where the design's additive is \"none\", nothing is added, and the percentage beside it has no effect.", "run_times": ["search of arrangements with the learned potential PET-MAD (20 atoms): 39 s on 16 vCPUs (Intel Xeon).", "r²SCAN relaxation of the cell, 2 runs (20 atoms): 333 to 1,167 s each on 16 vCPUs (Intel Xeon).", "r²SCAN bands in the DFT code (20 atoms): 224 s on 16 vCPUs (Intel Xeon)."]}